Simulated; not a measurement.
{"film": "amorphous In–Ga oxide (In:Ga = 1:2)", "defect": "one added H", "method": "Plane-wave PAW DFT in VASP 6.6.1, with the potentials In_d, Ga_d_GW, Zn, O and H, at 450 eV, in a periodic amorphous cell of about 72 metal atoms, made self-consistent at the one k-point (¼, ¼, ¼). Each run begins with a rough one in PBEsol, which in a charged cell gives a BRMIX warning, as it starts from neutral atoms. Every run is a single point at a structure that r²SCAN relaxed in our DFT code, in a cell that a learned potential had quenched. A defect's structure is a minimum from a search about one site. It needn't be the lowest there, nor its charge the stable one. The cell has one defect for about 100 O, and a uniform background cancels any charge. Its O are matched to the perfect film's by the least movement, which also names any vacant site, and a distance from the defect is from the nearest of that site and its H. r²SCAN and LAK are meta-GGAs, and HSE06 is a screened hybrid. A shift is a core electron's binding energy, as XPS sees it, less its element's mean in the perfect cell. An initial-state shift has no hole, and is that of the depth of r²SCAN's 1s level, for the metals too. A shift with the hole comes from the cost in total energy of taking an electron from one atom's O 1s, In 3d, Ga 2p or Zn 2p shell and out of the cell, while the valence electrons relax, without spin, and the atoms and the other core electrons are held. That cost less the 1s level's depth is set against its mean over eight O, or two atoms of that metal, drawn at random from the perfect cell, and the difference is added to the initial-state shift. A defect's cell is aligned with the perfect one on the levels of the half of the atoms that lie furthest from the defect. The atoms described are any hydroxyl's O, the nearest metal to any H on metal and, where electrons are trapped, the nearby metal or pair of metals whose spheres gain most s electrons in r²SCAN. Beside an H, those must also match the metals that hold the electrons in our DFT code. If that leaves no O or no metal, the most changed one is added, which is that within 4 Å whose 1s level the defect moves most, up or down. In, Ga and Zn count as bonded to O within 2.65, 2.35 and 2.5 Å, and to H within 2.45, 2.2 and 2.25, and H to O within 1.3. Sites with no such form, which can be most of them, give no value. Two sites that lead to one form count once, and a quantity is over those that have it in all its methods.", "film's_making": "The film is modelled by 8 cubic, periodic and stoichiometric cells of 180 atoms, with no surface and no hydrogen of their own. A learned potential cooled each from a melt, at 10 K/ps from 1,900 to 700 K, at no pressure. r²SCAN relaxed the cells to zero pressure, though a cube keeps a shear stress of about 1 GPa, and aged them: it put a vacancy (neutral, and +2) or a proton at each O, or a hydride beside each metal atom, relaxed, undid that and relaxed again, and kept any form that was over 0.04 eV lower with no O–O or metal–metal bond. A wider search can still find lower ones. A sputtered or ALD film isn't made so, and its structure may differ.", "known_errors": "An initial-state shift can have the wrong sign beside a defect: in our first 450 or so defects, r²SCAN's hole added 0.4 to 1.0 eV at a hydroxyl, and took 0.3 to 1.0 eV from a metal with trapped electrons, 0.2 ± 0.1 from a hydride's metal and 0.1 ± 0.2 from an O beside a vacancy. Beside a charged defect that was alone, with no free carriers, the shifts would be roughly 0.2 eV higher for each positive charge and lower for each negative one, which can be 100% of them, and that isn't added. The few drawn atoms leave the zero of the shifts with a hole unsure by about 0.04 eV, or 8% of a shift of 0.5 eV. In five defects' cells, a cutoff of 600 eV or four k-points moved r²SCAN's shifts by at most 0.01 eV, or 2% of their mean size. Between gases, such shifts were within about 5% of those of PySCF with all electrons, though each metal had only two or three gases. No larger cell was tried, and no second code has repeated a film.", "lab_check": "Against hydroxyls' measured O 1s shifts in eight crystalline hydroxides and oxyhydroxides, r²SCAN's were 14% (0.16 eV) off on average, mostly too small, which passes our bar of 25%. LAK's and HSE06's were 12% off. In amorphous InGaZnO₄, ZnGa₂O₄ and ZnAl₂O₄, seven separations of O 1s from a metal's line, less the same in that metal's own oxide, were 92% (0.23 eV) off in r²SCAN, which misses that bar, though the sources themselves scatter by 0.1 to 0.3 eV. The shifts of metal–metal bonds in GaSe and InSe had the right sign and were 33% too small, but are too few for a test. No shift at a vacancy or a hydride was checked.", "summary_of": "XPS shifts", "density_g/cm³": 5.82, "cells": 8, "the Ga 2p shift of a metal with a share of the trapped electrons at charge −1 (with two electrons trapped on metals), with the hole, in eV": {"values": 19, "how_many_of_those_are_of_a_form_that": {"leaves a lasting rearrangement of the film": 14, "is of a sort that in HSE06 is almost never as stable as charge +1, except in Ga-rich films with no In": 19, "lies over another that a wider search found at its site": 4, "relaxes to another structure in HSE06": 1}, "mean": {"r²SCAN": -0.46, "LAK": -0.49, "HSE06": -0.48}, "standard_deviation": {"r²SCAN": 0.23, "LAK": 0.25, "HSE06": 0.25}, "least": {"r²SCAN": -0.83, "LAK": -0.87, "HSE06": -0.88}, "most": {"r²SCAN": -0.01, "LAK": -0.04, "HSE06": 0.01}}, "the Ga 2p shift of the most changed metal within 4 Å at charge +1, with the hole, in eV": {"values": 21, "how_many_of_those_are_of_a_form_that": {"leaves a lasting rearrangement of the film": 5, "lies over another that a wider search found at its site": 2}, "mean": {"r²SCAN": 0.23}, "standard_deviation": {"r²SCAN": 0.22, "LAK": 0.22, "HSE06": 0.23}, "least": {"r²SCAN": -0.15, "LAK": -0.14, "HSE06": -0.17}, "most": {"r²SCAN": 0.63, "LAK": 0.65, "HSE06": 0.67}, "mean_by_the_atom's_neighbours,_or_for_a_hydroxyl's_H_by_its_O's": {"4 O (11 values)": {"r²SCAN": 0.33, "LAK": 0.33, "HSE06": 0.35}, "5 O (10 values)": {"r²SCAN": 0.12, "LAK": 0.15, "HSE06": 0.12}}}, "the Ga 2p shift of the nearest metal to an H on metal at charge −1, with the hole, in eV": {"values": 22, "how_many_of_those_are_of_a_form_that": {"is of a sort that usually isn't the lowest at this charge": 22, "leaves a lasting rearrangement of the film": 6, "lies over another that a wider search found at its site": 1}, "mean": {"r²SCAN": -0.29, "LAK": -0.29, "HSE06": -0.31}, "standard_deviation": {"r²SCAN": 0.22, "LAK": 0.23, "HSE06": 0.23}, "least": {"r²SCAN": -0.59, "LAK": -0.65, "HSE06": -0.61}, "most": {"r²SCAN": 0.12, "LAK": 0.14, "HSE06": 0.14}, "mean_by_the_atom's_neighbours,_or_for_a_hydroxyl's_H_by_its_O's": {"3 O and 1 H (8 values)": {"r²SCAN": -0.33, "LAK": -0.34, "HSE06": -0.35}, "4 O and 1 H (12 values)": {"r²SCAN": -0.28, "LAK": -0.28, "HSE06": -0.29}}}, "the In 3d shift of a metal with a share of the trapped electrons at charge −1 (with two electrons trapped on metals), with the hole, in eV": {"values": 40, "how_many_of_those_are_of_a_form_that": {"leaves a lasting rearrangement of the film": 25, "is of a sort that in HSE06 is almost never as stable as charge +1, except in Ga-rich films with no In": 40, "lies over another that a wider search found at its site": 7, "is shallow in r²SCAN, and may ionise in a larger cell": 6, "relaxes to another structure in HSE06": 1}, "mean": {"r²SCAN": -0.41, "LAK": -0.42, "HSE06": -0.46}, "standard_deviation": {"r²SCAN": 0.25, "LAK": 0.26, "HSE06": 0.28}, "least": {"r²SCAN": -0.95, "LAK": -0.99, "HSE06": -1.07}, "most": {"r²SCAN": 0.3, "LAK": 0.32, "HSE06": 0.29}, "mean_by_the_atom's_neighbours,_or_for_a_hydroxyl's_H_by_its_O's": {"3 O (6 values)": {"r²SCAN": -0.28, "LAK": -0.29, "HSE06": -0.32}, "4 O (22 values)": {"r²SCAN": -0.42, "LAK": -0.44, "HSE06": -0.47}, "5 O (10 values)": {"r²SCAN": -0.46, "LAK": -0.47, "HSE06": -0.52}}}, "the In 3d shift of the most changed metal within 4 Å at charge +1, with the hole, in eV": {"values": 11, "how_many_of_those_are_of_a_form_that": {"lies over another that a wider search found at its site": 2, "leaves a lasting rearrangement of the film": 5, "relaxes to another structure in HSE06": 1}, "mean": {"r²SCAN": 0.11, "LAK": 0.11, "HSE06": 0.11}, "standard_deviation": {"r²SCAN": 0.27, "LAK": 0.28, "HSE06": 0.28}, "least": {"r²SCAN": -0.22, "LAK": -0.22, "HSE06": -0.23}, "most": {"r²SCAN": 0.55, "LAK": 0.56, "HSE06": 0.58}, "mean_by_the_atom's_neighbours,_or_for_a_hydroxyl's_H_by_its_O's": {"5 O (3 values)": {"HSE06": 0.25}, "6 O (7 values)": {"r²SCAN": 0.01, "LAK": 0.01, "HSE06": 0.01}}}, "the In 3d shift of the nearest metal to an H on metal at charge −1, with the hole, in eV": {"values": 10, "how_many_of_those_are_of_a_form_that": {"is of a sort that usually isn't the lowest at this charge": 10, "leaves a lasting rearrangement of the film": 3}, "mean": {"r²SCAN": -0.1, "LAK": -0.11, "HSE06": -0.12}, "standard_deviation": {"r²SCAN": 0.31, "LAK": 0.33, "HSE06": 0.34}, "least": {"r²SCAN": -0.69, "LAK": -0.75, "HSE06": -0.74}, "most": {"r²SCAN": 0.29, "LAK": 0.31, "HSE06": 0.29}, "mean_by_the_atom's_neighbours,_or_for_a_hydroxyl's_H_by_its_O's": {"4 O and 1 H (3 values)": {"r²SCAN": -0.01, "LAK": -0.02, "HSE06": -0.02}, "5 O and 1 H (6 values)": {"r²SCAN": -0.19, "LAK": -0.2}}}, "the O 1s shift of a hydroxyl's O at charge +1, with the hole, in eV": {"values": 32, "how_many_of_those_are_of_a_form_that": {"leaves a lasting rearrangement of the film": 10, "lies over another that a wider search found at its site": 4, "relaxes to another structure in HSE06": 1}, "mean": {"r²SCAN": 1.31, "LAK": 1.43, "HSE06": 1.31}, "standard_deviation": {"r²SCAN": 0.41, "LAK": 0.41, "HSE06": 0.42}, "least": {"r²SCAN": 0.61, "LAK": 0.72, "HSE06": 0.59}, "most": {"r²SCAN": 2.4, "LAK": 2.51, "HSE06": 2.44}, "mean_by_the_atom's_neighbours,_or_for_a_hydroxyl's_H_by_its_O's": {"Ga2 (7 values)": {"r²SCAN": 1.6, "LAK": 1.71, "HSE06": 1.62}, "In2Ga (7 values)": {"r²SCAN": 1.22, "LAK": 1.33, "HSE06": 1.22}, "InGa (10 values)": {"r²SCAN": 1.3, "LAK": 1.43, "HSE06": 1.3}, "InGa2 (4 values)": {"r²SCAN": 1.37, "LAK": 1.48, "HSE06": 1.37}}}, "the O 1s shift of a hydroxyl's O at charge −1 (with two electrons trapped on metals), with the hole, in eV": {"values": 33, "how_many_of_those_are_of_a_form_that": {"leaves a lasting rearrangement of the film": 21, "is of a sort that in HSE06 is almost never as stable as charge +1, except in Ga-rich films with no In": 33, "lies over another that a wider search found at its site": 6, "is shallow in r²SCAN, and may ionise in a larger cell": 4, "relaxes to another structure in HSE06": 1}, "mean": {"r²SCAN": 0.89, "LAK": 0.99, "HSE06": 0.87}, "standard_deviation": {"r²SCAN": 0.44, "LAK": 0.45, "HSE06": 0.45}, "least": {"r²SCAN": 0.17, "LAK": 0.3, "HSE06": 0.19}, "most": {"r²SCAN": 2.13, "LAK": 2.26, "HSE06": 2.16}, "mean_by_the_atom's_neighbours,_or_for_a_hydroxyl's_H_by_its_O's": {"Ga2 (6 values)": {"r²SCAN": 1.02, "LAK": 1.11, "HSE06": 1.0}, "In2 (4 values)": {"r²SCAN": 0.33, "LAK": 0.45, "HSE06": 0.32}, "In2Ga (4 values)": {"r²SCAN": 1.0, "LAK": 1.1, "HSE06": 0.98}, "InGa (11 values)": {"r²SCAN": 0.86, "LAK": 0.97, "HSE06": 0.84}, "InGa2 (7 values)": {"r²SCAN": 1.07, "LAK": 1.17, "HSE06": 1.05}}}, "the O 1s shift of the most changed O within 4 Å at charge −1, with the hole, in eV": {"values": 32, "how_many_of_those_are_of_a_form_that": {"is of a sort that usually isn't the lowest at this charge": 32, "leaves a lasting rearrangement of the film": 9, "lies over another that a wider search found at its site": 1}, "mean": {"r²SCAN": -0.33, "LAK": -0.34, "HSE06": -0.34}, "standard_deviation": {"r²SCAN": 0.52, "LAK": 0.53, "HSE06": 0.53}, "least": {"r²SCAN": -1.3, "LAK": -1.33, "HSE06": -1.35}, "most": {"r²SCAN": 0.79, "LAK": 0.8, "HSE06": 0.79}, "mean_by_the_atom's_neighbours,_or_for_a_hydroxyl's_H_by_its_O's": {"Ga3 (3 values)": {"r²SCAN": 0.2, "LAK": 0.2, "HSE06": 0.2}, "In2Ga (6 values)": {"r²SCAN": -0.54, "LAK": -0.55, "HSE06": -0.55}, "In2Ga2 (4 values)": {"r²SCAN": -0.22, "LAK": -0.25, "HSE06": -0.23}, "InGa2 (13 values)": {"r²SCAN": -0.29, "LAK": -0.3, "HSE06": -0.3}}}, "the change from the perfect film in the mean initial-state shift of the O other than a hydroxyl's within 4 Å of the defect at charge +1, in eV": {"values": 32, "how_many_of_those_are_of_a_form_that": {"leaves a lasting rearrangement of the film": 10, "lies over another that a wider search found at its site": 4, "relaxes to another structure in HSE06": 1}, "mean": {"r²SCAN": 0.09}, "standard_deviation": {"r²SCAN": 0.06}, "least": {"r²SCAN": -0.12}, "most": {"r²SCAN": 0.2}}, "the change from the perfect film in the mean initial-state shift of the O other than a hydroxyl's within 4 Å of the defect at charge −1 (with two electrons trapped on metals), in eV": {"values": 33, "how_many_of_those_are_of_a_form_that": {"leaves a lasting rearrangement of the film": 21, "is of a sort that in HSE06 is almost never as stable as charge +1, except in Ga-rich films with no In": 33, "lies over another that a wider search found at its site": 6, "is shallow in r²SCAN, and may ionise in a larger cell": 4, "relaxes to another structure in HSE06": 1}, "mean": {"r²SCAN": -0.03}, "standard_deviation": {"r²SCAN": 0.11}}, "the change from the perfect film in the mean initial-state shift of the O within 4 Å of the defect at charge −1, in eV": {"values": 32, "how_many_of_those_are_of_a_form_that": {"is of a sort that usually isn't the lowest at this charge": 32, "leaves a lasting rearrangement of the film": 9, "lies over another that a wider search found at its site": 1}, "mean": {"r²SCAN": -0.12}, "standard_deviation": {"r²SCAN": 0.1}, "least": {"r²SCAN": -0.25}, "most": {"r²SCAN": 0.09}}, "the change from the perfect film in the number of the cell's O other than a hydroxyl's with an initial-state shift of over +0.8 eV at charge +1": {"values": 32, "how_many_of_those_are_of_a_form_that": {"leaves a lasting rearrangement of the film": 10, "lies over another that a wider search found at its site": 4, "relaxes to another structure in HSE06": 1}, "mean": {"r²SCAN": 0.38}, "standard_deviation": {"r²SCAN": 0.98}, "least": {"r²SCAN": -1.0}, "most": {"r²SCAN": 3.0}}, "the change from the perfect film in the number of the cell's O other than a hydroxyl's with an initial-state shift of over +0.8 eV at charge −1 (with two electrons trapped on metals)": {"values": 33, "how_many_of_those_are_of_a_form_that": {"leaves a lasting rearrangement of the film": 21, "is of a sort that in HSE06 is almost never as stable as charge +1, except in Ga-rich films with no In": 33, "lies over another that a wider search found at its site": 6, "is shallow in r²SCAN, and may ionise in a larger cell": 4, "relaxes to another structure in HSE06": 1}, "mean": {"r²SCAN": -0.09}, "standard_deviation": {"r²SCAN": 1.33}, "least": {"r²SCAN": -3.0}, "most": {"r²SCAN": 3.0}}, "the change from the perfect film in the number of the cell's O with an initial-state shift of over +0.8 eV at charge −1": {"values": 32, "how_many_of_those_are_of_a_form_that": {"is of a sort that usually isn't the lowest at this charge": 32, "leaves a lasting rearrangement of the film": 9, "lies over another that a wider search found at its site": 1}, "mean": {"r²SCAN": -0.31}, "standard_deviation": {"r²SCAN": 1.18}, "least": {"r²SCAN": -3.0}, "most": {"r²SCAN": 3.0}}}